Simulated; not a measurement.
{"formula": "C15H13FN2O", "space_group": "C2", "property": "refractive index and optical absorption", "method": {"name": "r²SCAN+rVV10 by independent particles, moved to HSE06's gap, without excitons, local fields, phonons or spin–orbit coupling", "program": "dft", "known_error": "In our tests on three crystals of molecules or rare-gas atoms the refractive index was 6 to 9% too high, partly because their relaxed cells are denser than the measured ones."}, "notes": ["Local fields, which are strong in a molecule or a molecular ion, would lower the index most along its bonds, and can halve the birefringence, though they hardly changed a carbonate's.", "The onsets rest on HSE06's gap, which is too narrow in such crystals, and leave out excitons, which lower a real edge and so take back much of that error, or reverse it. In our two tests, that gap lay 0.3 and 0.4 eV above the measured edge of absorption.", "Coordinates of k are in the reciprocal axes of the conventional cell.", "The remaining notes are on the crystal's structure and ground state.", "In a crystal of molecules, the gap in r²SCAN+rVV10 was typically 35 to 45% narrower than by G₀W₀ in our tests."], "structure": {"cell": {"a": 20.019, "b": 5.064, "c": 13.149, "beta": 115.23}, "sites": [["C", "4c", 0.0057, 0, 0.1328], ["C", "4c", 0.0257, 0.2555, 0.7416], ["C", "4c", 0.0215, 0.2141, 0.2068], ["C", "4c", 0.0552, 0.841, 0.8897], ["C", "4c", 0.0869, 0.1005, 0.7624], ["C", "4c", 0.0825, 0.3941, 0.2262], ["C", "4c", 0.1017, 0.8918, 0.8376], ["C", "4c", 0.1152, 0.8933, 0.4878], ["C", "4c", 0.1367, 0.721, 0.5788], ["C", "4c", 0.1595, 0.1088, 0.493], ["C", "4c", 0.1867, 0.5525, 0.2126], ["C", "4c", 0.2014, 0.7661, 0.675], ["C", "4c", 0.2086, 0.5827, 0.1151], ["C", "4c", 0.224, 0.1557, 0.5892], ["C", "4c", 0.2446, 0.9877, 0.6814], ["H", "4c", 0.0425, 0.966, 0.0931], ["H", "4c", 0.0666, 0.6751, 0.9469], ["H", "4c", 0.064, 0.8596, 0.4138], ["H", "4c", 0.0842, 0.5743, 0.2734], ["H", "4c", 0.1217, 0.1424, 0.72], ["H", "4c", 0.1026, 0.5516, 0.5748], ["H", "4c", 0.1492, 0.7667, 0.8547], ["H", "4c", 0.1439, 0.2445, 0.4229], ["H", "4c", 0.1669, 0.7474, 0.2243], ["H", "4c", 0.178, 0.2058, 0.0677], ["H", "4c", 0.2193, 0.3625, -0.0091], ["H", "4c", 0.218, 0.6297, 0.7453], ["H", "4c", 0.2424, 0.8266, 0.4069], ["O", "4c", 0.2362, 0.794, 0.1043], ["N", "4c", 0.1309, 0.3488, 0.1893], ["N", "4c", 0.1978, 0.3734, 0.0488], ["F", "4c", 0.0105, 0.4539, 0.6666]], "relaxed_in": "r²SCAN+rVV10", "starting_structure": "a measured one from the Crystallography Open Database"}, "values": {"refractive_index_at_long_wavelengths": 1.77, "electronic_permittivity": 3.15, "refractive_index_at_589_nm": 1.83, "refractive_index_at_589_nm_by_polarisation": {"perpendicular to the ab plane": 1.76, "along b": 1.81, "along a": 1.91}, "birefringence_at_long_wavelengths": 0.121, "birefringence_at_589_nm": 0.154, "abbe_number": 20, "onset_of_direct_absorption_at_1_per_μm_eV": 4.14, "onset_above_band_gap_eV": 0.22, "onset_of_direct_absorption_at_10_per_μm_eV": 4.29, "direct_absorption_at_589_nm_per_μm": 0, "efficiency_of_an_ideal_solar_cell_0.5_μm_thick_by_direct_absorption_percent": 0.0}, "ground_state": {"method": "r²SCAN+rVV10", "program": "dft", "energy_above_hull_meV_per_atom": 225, "magnetic_order": "none"}, "notes_on_the_results": {"notes": ["Every transition is moved up by 0.91 eV, which makes the least direct gap 4.10 eV, as in HSE06. The band gap in HSE06 is 3.91 eV, and without phonons nothing is absorbed between the two.", "The transition across r²SCAN+rVV10's least direct gap, at the zone-boundary point k = (1, 0, 0), is weak: its Kane energy 2|p|²/m is 0.09 eV, as a mean over polarisations. The first transition at that point whose mean Kane energy is 1 eV or more lies 1.44 eV higher.", "Some polarisation reaches 1 per μm at 4.11 eV, and at 4.22 eV all of them do, a spread of 0.11 eV. The first polarisation lies along b and the last nearly perpendicular to the ab plane, 90° apart.", "Up to 11 eV, the mean ε₂, smoothed by 0.1 eV, has peaks of 3.5 at 4.6 eV and 5.1 at 6.1 eV.", "The remaining notes are on the crystal's structure and ground state.", "Its volume ends 8% smaller than in the measured structure from which it began. The calculation leaves out thermal and zero-point expansion."]}, "run_times": {"this_property": ["HSE06 single point with band energies (64 atoms, 12 k-points, bands at 3 k-points): 51 s on 16 vCPUs (Intel Xeon).", "r²SCAN+rVV10 single point with independent-particle optics (64 atoms, 36 k-points, 246 bands, k·p interpolation between the k-points): 98 s on 16 vCPUs (Intel Xeon).", "r²SCAN+rVV10 single point with independent-particle optics (64 atoms, 36 k-points, 1 k-point for the optics, 88 empty bands): 78 s on 16 vCPUs (Intel Xeon).", "Together these used 61 vCPU-minutes."]}}